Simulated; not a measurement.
{"step": "Al–O + H₂ → Al–H + H–O", "site": "one of the stack's own Al–O bonds", "place": "0.1 Å into the amorphous InGaZnO₄ from interface 1, amorphous InGaZnO₄ under amorphous Al₂O₃", "stack": "amorphous Al₂O₃ on amorphous InGaZnO₄", "series": ["the step X–Y + H₂ → X–H + H–Y (X and Y are the bond's own atoms), at the bonds of one interface in a stack of amorphous Al₂O₃ on amorphous InGaZnO₄, at interface 1, amorphous InGaZnO₄ under amorphous Al₂O₃"], "model": "The clean cell has 270 atoms and is 11.0 × 11.0 Å in the plane. It repeats 14 Å of amorphous InGaZnO₄ and 11 Å of amorphous Al₂O₃, with no vacuum. The periodic stack has 14 Å of amorphous InGaZnO₄ and 11 Å of amorphous Al₂O₃, with two abrupt interfaces and no hydrogen. Both glasses were melted and quenched together, with walls to keep their cations from mixing, on the learned potential NEP89, and then annealed on the learned potential PET-MAD, while a restraint kept the layers from polarising along the normal. This one was chosen from 8 that r²SCAN relaxed, by their energies, gaps, built-in fields and odd coordinations. r²SCAN aged it by keeping whichever of 630 local disturbances lowered it, and relaxed its atoms and its period at a fixed area. The disorder of so small a cell leaves a built-in field of about 0.4 V/nm in the amorphous InGaZnO₄, in r²SCAN. It is one model of many possible local structures.", "method": "Plane-wave PAW DFT in our DFT code, with waves that fade out about a cutoff of 510 eV and end at 561, the one k-point (¼, ¼, ¼) and 0.01 eV of Gaussian smearing. A model of springs sketched routes for this step, with its possible partners and the sides from which they meet. PET-MAD and another learned potential followed those, and proposed 2 routes. The meta-GGA r²SCAN took a single point at each one's top, and relaxed the ends of each, with all atoms free in a fixed lattice. It ran a climbing-image nudged elastic band of five inner images on 1 of them. The values in the screened hybrid HSE06, the double range-separated hybrid HISS, r²SCAN+rVV10 and the GGA RPBE are single points on r²SCAN's structures. The periodic images of each stage's fitted dipole are removed by this study's own model of layered dielectrics. Every functional's start, top and end were solved with a search for lower electronic states. This is one step at one site of one model, and another mechanism can be lower. The energies have no vibrations, tunnelling or temperature.", "known_errors": "Against 10 measured activation energies of H₂'s reaction with dangling bonds and of the H's loss, with zero-point terms, HSE06 was 0.35 eV off on average (16% of their size). That missed our marks, but beat predicting no change between like cases. The others' mean misses were: HISS 0.36 eV (17%), r²SCAN 0.39 eV (18%). At the Si and Ge of a channel, its barriers counted from H₂ in the gas were on average 0.33 eV too low (21%), and its energies to free an H atom 0.48 eV too high (18%). Some of the measured barriers count from H₂ dissolved in the oxide, which could move that first error by 0.1 eV (6%) either way. Those are all in Si, SiGe, SiC or SiO₂, and no other material's, passivant's or step's energy was checked. In 162 cases drawn at random, a wider search from another seed found a top over 0.1 eV lower in r²SCAN for 11, by up to 1.05 eV (65% of its barrier). In 124 cases, VASP's r²SCAN barrier on the same structures differed by 0.01 eV on average (0.9%).", "notes": ["In r²SCAN no part of the molecule ends on the bond's own Al169.", "In r²SCAN the program warned that the band's barrier is doubtful.", "In r²SCAN no point of the path is higher than its end, which stands for the top.", "HSE06 gave no path of its own. Its end relaxed to the start's bonds, or most of the way. The hybrids' values are single points on r²SCAN's path."], "conventions": "The reaction energy is the end's less the start's. Each is this route's own local minimum, with the reactants or the products side by side, and their lowest form can lie well under it. Atoms keep their numbers in the clean stack, but for added ones and the site's own H, which follow those, and z runs across the layers. Each near atom is given in one periodic image, so a bond may cross the cell's edge. An IAO charge is an atom's charge in our DFT code's intrinsic atomic orbitals.", "bonds_in_r²SCAN": {"broken": ["H271–H272"], "formed": ["O105–H272", "Al146–O213", "Al182–H271"]}, "barrier_eV": {"HSE06": 1.58, "HISS": 1.72, "r²SCAN": 1.68, "r²SCAN+rVV10": 1.67, "RPBE": 1.51}, "reverse_barrier_eV": {"HSE06": 0.0, "HISS": 0.0, "r²SCAN": 0.0, "r²SCAN+rVV10": 0.0, "RPBE": 0.0}, "reaction_energy_eV": {"HSE06": 1.58, "HISS": 1.72, "r²SCAN": 1.68, "r²SCAN+rVV10": 1.67, "RPBE": 1.51}, "eV over the neutral site alone and H₂ in the gas": {"start": {"HSE06": 0.6, "HISS": 0.54, "r²SCAN": 0.48, "r²SCAN+rVV10": 0.36, "RPBE": 0.94}, "top": {"HSE06": 2.19, "HISS": 2.26, "r²SCAN": 2.16, "r²SCAN+rVV10": 2.03, "RPBE": 2.45}, "end": {"HSE06": 2.19, "HISS": 2.26, "r²SCAN": 2.16, "r²SCAN+rVV10": 2.03, "RPBE": 2.45}}, "agreement_of_the_functionals": {"spread_of_the_barrier": "0.21 eV, or 13% of HSE06's barrier", "all_give_the_reaction_energy_one_sign": true}, "paths": {"r²SCAN": {"distance_along_it_angstrom": [0.0, 0.75, 1.47, 2.19, 2.99, 3.65, 4.41], "uncorrected_energy_eV": [0.0, 0.09, 0.19, 0.34, 0.75, 1.57, 1.68], "lengths_angstrom": {"O105–H272": [2.6, 2.49, 2.32, 2.12, 1.76, 1.12, 0.98], "Al146–O213": [2.58, 2.53, 2.49, 2.32, 2.16, 2.12, 2.1], "Al169–H271": [2.97, 2.75, 2.67, 2.71, 2.65, 2.47, 2.03], "Al182–H271": [4.05, 3.45, 2.95, 2.57, 2.07, 1.73, 1.65], "H271–H272": [0.75, 0.74, 0.74, 0.74, 0.75, 1.1, 1.59]}}}, "hydrogen's_vibrations_in_r²SCAN": {"moving_atoms_with_all_others_held": ["H271", "H272"], "harmonic_modes_per_cm": {"start": [415, 454, 502, 603, 689, 4273], "top": [736, 784, 1040, 1123, 1779, 3357], "end": [736, 784, 1040, 1123, 1779, 3357], "H₂ in the gas": [4437]}, "zero_point_energy_to_add_eV": {"barrier": {"H": 0.117, "D": 0.083}, "top_over_H₂_in_the_gas": {"H": 0.27, "D": 0.19}, "reverse_barrier": {"H": 0.0, "D": 0.0}, "reaction_energy": {"H": 0.117, "D": 0.083}}}, "electrons_in_HSE06": {"gap of amorphous InGaZnO₄, eV": 2.62, "start": {"iao_charges": {"H271": -0.03, "H272": 0.07, "O105": -0.9, "Al169": 1.34}}, "top": {"iao_charges": {"H271": -0.29, "H272": 0.39, "O105": -0.73, "Al169": 1.3}, "localised orbitals over the valence edge of amorphous InGaZnO₄": [{"eV": 0.59, "spin": "both", "filling": 1.0, "largest_shares": {"H271": 0.38, "O113": 0.2, "O84": 0.08}}]}, "end": {"iao_charges": {"H271": -0.29, "H272": 0.39, "O105": -0.73, "Al169": 1.3}, "localised orbitals over the valence edge of amorphous InGaZnO₄": [{"eV": 0.59, "spin": "both", "filling": 1.0, "largest_shares": {"H271": 0.38, "O113": 0.2, "O84": 0.08}}]}}, "ends_in_r²SCAN": {"start": [{"atom": "H271", "bonds_angstrom": {"H272": 0.746}}, {"atom": "H272", "bonds_angstrom": {"H271": 0.746}}, {"atom": "O105", "bonds_angstrom": {"Al169": 1.706, "Al149": 1.751, "In40": 2.18}, "bond_angles_degrees": [100.1, 126.9, 129.5]}, {"atom": "Al169", "bonds_angstrom": {"O105": 1.706, "O254": 1.738, "O113": 1.757, "O119": 1.792}, "bond_angles_degrees": [100.9, 102.6, 103.1, 107.4, 117.6, 126.3]}], "end": [{"atom": "H271", "bonds_angstrom": {"Al182": 1.652}}, {"atom": "H272", "bonds_angstrom": {"O105": 0.981}}, {"atom": "O105", "bonds_angstrom": {"H272": 0.981, "Al169": 1.852, "Al149": 1.877, "In40": 2.317}, "bond_angles_degrees": [91.0, 92.8, 94.3, 98.6, 119.0, 141.8]}, {"atom": "Al169", "bonds_angstrom": {"O254": 1.729, "O113": 1.748, "O119": 1.806, "O105": 1.852}, "bond_angles_degrees": [88.0, 99.1, 102.4, 114.8, 116.5, 136.1]}]}, "near_atoms_in_r²SCAN_angstrom": {"start": {"H272": [-0.9, -0.07, -1.09], "O105": [1.2, -0.33, 0.42], "H271": [-0.58, 0.6, -1.07], "Al169": [1.06, 1.1, 1.35], "Al149": [0.46, -1.88, 0.76], "O130": [0.28, -2.12, -1.03], "O119": [0.91, 2.36, 0.1], "In40": [1.63, -0.57, -1.7], "O134": [-1.19, -2.03, 1.52], "O112": [-2.58, -1.36, -0.93], "O84": [-2.38, 1.89, -0.09], "O90": [0.88, 1.02, -2.98], "Al182": [-1.98, 0.6, 2.73], "Ga7": [-0.85, 3.04, -0.21], "O82": [1.03, -1.62, 2.82], "O113": [-0.42, 1.34, 2.26], "Zn59": [-3.17, 0.41, -1.34], "O254": [2.36, 0.94, 2.5], "Al179": [-2.89, -1.82, 0.75], "O246": [3.26, -1.69, -0.81], "O62": [-3.18, -0.29, 1.73], "Ga2": [-0.64, 2.0, -3.19], "O268": [3.62, 1.49, 0.22], "O241": [-2.34, 1.2, -3.09], "Ga12": [2.65, 3.24, 0.02], "Al153": [2.81, -0.82, 2.78], "O102": [-0.86, 3.47, -2.01], "O210": [-1.71, -0.73, 3.89], "O115": [-2.43, 2.36, 3.06], "Al146": [-0.79, 3.08, 2.73], "O213": [-0.44, 3.22, 5.29]}, "top, those over 0.1 Å from the start": {"H272": [0.0, 0.0, 0.0], "O105": [0.9, -0.21, 0.34], "H271": [-1.03, 0.44, 1.13], "Al169": [0.82, 1.12, 1.63], "Al149": [0.46, -1.97, 0.82], "O119": [0.8, 2.33, 0.29], "In40": [1.66, -0.61, -1.81], "O134": [-1.2, -2.21, 1.53], "O112": [-2.5, -1.32, -0.87], "O84": [-2.42, 1.97, -0.15], "O90": [0.87, 1.05, -2.86], "Al182": [-1.81, 0.61, 2.58], "Ga7": [-0.89, 3.1, -0.09], "O82": [1.06, -1.61, 2.64], "O113": [-0.22, 1.5, 2.98], "O254": [2.35, 0.84, 2.39], "O62": [-3.22, -0.38, 1.79], "Ga12": [2.57, 3.11, 0.04], "O102": [-0.82, 3.5, -1.92], "O115": [-2.47, 2.32, 2.91], "Al146": [-0.8, 3.19, 3.05], "O213": [-0.52, 3.29, 5.13]}, "end, those over 0.1 Å from the start": {"H272": [0.0, 0.0, 0.0], "O105": [0.9, -0.21, 0.34], "H271": [-1.03, 0.44, 1.13], "Al169": [0.82, 1.12, 1.63], "Al149": [0.46, -1.97, 0.82], "O119": [0.8, 2.33, 0.29], "In40": [1.66, -0.61, -1.81], "O134": [-1.2, -2.21, 1.53], "O112": [-2.5, -1.32, -0.87], "O84": [-2.42, 1.97, -0.15], "O90": [0.87, 1.05, -2.86], "Al182": [-1.81, 0.61, 2.58], "Ga7": [-0.89, 3.1, -0.09], "O82": [1.06, -1.61, 2.64], "O113": [-0.22, 1.5, 2.98], "O254": [2.35, 0.84, 2.39], "O62": [-3.22, -0.38, 1.79], "Ga12": [2.57, 3.11, 0.04], "O102": [-0.82, 3.5, -1.92], "O115": [-2.47, 2.32, 2.91], "Al146": [-0.8, 3.19, 3.05], "O213": [-0.52, 3.29, 5.13]}}, "in_a_second_code_eV": {"about": "r²SCAN single points on the same structures, over the start and uncorrected.", "VASP 6.6.1": {"top": 1.67, "end": 1.67}, "our DFT code": {"top": 1.68, "end": 1.68}}, "run_times": ["r²SCAN relaxation in our DFT code (270 atoms): 71 s on 16 vCPUs (AMD EPYC).", "r²SCAN single point with a search for lower states in our DFT code, 3 runs (270 to 272 atoms): 135 to 209 s each on 16 vCPUs (AMD EPYC, Intel Xeon).", "searches for saddles and their ends with a learned potential, and not DFT (272 atoms): 21 s on one shared H100.", "r²SCAN single point in our DFT code, 2 runs (272 atoms): 42 to 63 s each on 16 vCPUs (AMD EPYC).", "r²SCAN relaxation of a reaction's end in our DFT code, 4 runs (272 atoms): 96 to 211 s each on 16 vCPUs (AMD EPYC, Intel Xeon).", "search of the reaction's routes with the learned potential PET-MAD (272 atoms): 1,342 s on 16 vCPUs (AMD EPYC).", "r²SCAN elastic band in our DFT code (272 atoms): 763 s on 16 vCPUs (AMD EPYC).", "HSE06 relaxation in our DFT code (270 atoms): 19 s on one H200.", "HSE06 single point with a search for lower states in our DFT code, 4 runs (270 to 272 atoms): 35 to 47 s each on one H200.", "HSE06 relaxation of a reaction's end in our DFT code (272 atoms): 973 s on 16 vCPUs (Intel Xeon).", "HSE06 relaxation of a reaction's end in our DFT code (272 atoms): 39 s on one H200.", "HISS single point with a search for lower states in our DFT code, 3 runs (270 to 272 atoms): 49 to 57 s each on one H200.", "RPBE single point with a search for lower states in our DFT code, 3 runs (270 to 272 atoms): 80 to 148 s each on 16 vCPUs (AMD EPYC, Intel Xeon).", "r²SCAN+rVV10 single point with a search for lower states in our DFT code, 3 runs (270 to 272 atoms): 106 to 179 s each on 16 vCPUs (AMD EPYC, Intel Xeon).", "r²SCAN displacements of hydrogen in our DFT code, 2 runs (272 atoms): 284 to 408 s each on 16 vCPUs (AMD EPYC, Intel Xeon)."]}